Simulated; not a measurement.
{"formula": "Ca0.5Sr0.5MoO4", "space_group": "I4_1/a", "property": "random alloy", "of": {"alloy": "Ca1-xSrxMoO4", "x": 0.5}, "method": {"name": "r²SCAN on a special quasirandom cell of 120 atoms, at 0 K and without the entropy of mixing; the gap is HSE06's without spin–orbit coupling, self-consistent on one k-point, plus what a dense mesh adds in the end members, and with degenerate band edges averaged", "program": "The DFT code, and icet 4.0 for the arrangement", "known_error": "In our tests on 35 oxides of early transition metals to which it gave over 4 eV, HSE06's gap was always wider than the measured one, mostly an edge of absorption, by 1.0 eV on average; in 15 alloys, mostly of tetrahedral semiconductors, its bowing was 0.2 eV off on average."}, "notes": ["A point with no name holds a band edge of an end member, and in the alloy may lie on a valley's slope.", "In our tests two codes' mixing energies differed by up to 1.3 meV per atom, which here would be 0.03 eV in the interaction parameter.", "The distances are means over each shared site's 8 nearest atoms.", "The formation energy is relative to fcc Ca, fcc Sr (ferromagnetic in r²SCAN, unlike the real metal; the moments lower that metal by about 8 meV per Sr atom), bcc Mo and O₂ molecules.", "Coordinates of k are in the reciprocal axes of the conventional cell."], "structure": {"origin_choice": 2, "cell": {"a": 5.318, "c": 11.695}, "sites": [[{"Ca": 0.5, "Sr": 0.5}, "4a", 0, 0.25, 0.125], ["Mo", "4b", 0, 0.25, 0.625], ["O", "16f", 0.1442, 0.0108, 0.708]], "relaxed_in": "r²SCAN", "starting_structure": "one between the relaxed CaMoO4 and SrMoO4, both begun in the structure of CaMoO4, which is a measured one from the Crystallography Open Database"}, "values": {"band_gap_eV": 5.06, "band_gap_with_spin_orbit_eV": 5.06, "gap_type": "direct", "valence_top_at": "Γ", "conduction_bottom_at": "Γ", "gaps_to_the_conduction_edge_at_other_points_eV": {"near k = (0.35, 0.54, 0)": 5.39}, "bowing_at_this_x_eV": 0.02, "end_members_gaps_in_this_structure_eV": {"CaMoO4": 4.88, "SrMoO4": 5.25}, "mixing_energy_meV_per_atom": 6.1, "interaction_parameter_eV_per_shared_site": 0.146, "formation_energy_eV_per_atom": -2.757, "density_g_per_cm3": 4.49, "volume_Å3_per_atom": 13.78, "volume_above_vegards_law_percent": 0.1, "mean_nearest_neighbour_distances_Å": {"Ca–O": 2.49, "Sr–O": 2.57}}, "ground_state": {"method": "r²SCAN", "program": "dft", "energy_above_hull_meV_per_atom": 6}, "notes_on_the_results": {"notes": ["The structure is the supercell's average, in CaMoO4's symmetry, and the atoms lie up to 0.12 Å from its sites. A learned potential took the relaxation's first steps, and DFT finished it."]}, "run_times": {"this_property": ["r²SCAN single point, 2 runs (12 atoms): 5 s (75 k-points, spin-polarised) and 6 s (245 k-points) on 4 vCPUs.", "r²SCAN relaxation (12 atoms, 75 k-points, 5 steps): 3 s on one H100 GPU.", "r²SCAN single point with band energies, 2 runs (12 atoms, 75 k-points): 3 s (bands at 3 k-points) and 7 s (bands at 80 k-points) on 4 vCPUs (AMD EPYC).", "The learned potential PET-MAD, first guess at the structure, which DFT may not use (12 atoms): 15 s on 4 vCPUs (AMD EPYC).", "r²SCAN single point, 4 runs (12 atoms): from 9 s (75 k-points, spin-polarised) to 10 s (200 k-points) on 4 vCPUs (AMD EPYC), summing to 37 s.", "r²SCAN relaxation (12 atoms, 75 k-points, 5 steps): 10 s on 4 vCPUs (AMD EPYC).", "r²SCAN relaxation (120 atoms, 2×2×2 k-mesh, 4 steps): 77 s on 16 vCPUs (AMD EPYC).", "r²SCAN single point with band energies, 4 runs (12 atoms): from 5 s (10 k-points, bands at 2 k-points) to 10 s (75 k-points, bands at 49 k-points) on 4 vCPUs (AMD EPYC), summing to 26 s.", "r²SCAN single point with band energies (120 atoms, 1 k-point, bands at 5 k-points): 40 s on 16 vCPUs (AMD EPYC).", "The learned potential PET-MAD, relaxations of the shaken end members, with the choice of their supercell (120 atoms): 78 s on 4 vCPUs (AMD EPYC).", "HSE06 single point with band energies, 4 runs (12 atoms, bands at 2 k-points): from 11 s (32 k-points) to 16 s (10 k-points) on 16 vCPUs (AMD EPYC), summing to 53 s.", "icet and the learned potential PET-MAD, search for a special quasirandom structure, and its relaxation to start DFT from (120 atoms): 60 s on 4 vCPUs (AMD EPYC).", "r²SCAN+SOC single point with band energies, 2 runs (12 atoms, 10 k-points, bands at 2 k-points): 11 to 12 s each on 4 vCPUs (AMD EPYC).", "HSE06 single point with unfolded bands (120 atoms, 1 k-point, bands at 2 k-points): 30 min on 16 vCPUs (AMD EPYC).", "Together these used 8.9 vCPU-hours and 3 s of an H100.", "Its runs, timed or not, include those on its pure end members."]}}